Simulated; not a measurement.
{"title": "On α-AlF₃(01-12) at its fivefold site, one Al atom takes 2 acac in exchange for the surface's halide", "sort": "ligand exchange", "process": "A model of a step in thermal atomic layer etching. Materials and reagents are varied systematically, so this pair needn't be a known or workable etch.", "surface": "α-AlF₃(01-12) at its fivefold site. The reacting atom is one of the top Al atoms, chosen for its low coordination. It starts with 5 F as neighbours, of which no F is terminal.", "notation": "Each energy is that of its equation's right side less the left, so it's negative where energy is released. What isn't in square brackets is a gas. acac is acetylacetonate.", "series": [{"series": "On fluorides and fluorinated surfaces, a metal atom takes 2 acac in exchange for the surface's halide", "what_changes": "the surface", "here": "α-AlF₃(01-12) at its fivefold site"}, {"series": "On surfaces of AlF₃, a metal atom takes 2 acac in exchange for the surface's halide", "what_changes": "the face or the site", "here": "α-AlF₃(01-12) at its fivefold site"}, {"series": "On the fivefold site of the (01-12) face of a trifluoride of corner-sharing octahedra, a metal atom takes 2 acac in exchange for the surface's halide", "what_changes": "the compound", "here": "AlF₃"}, {"series": "On α-AlF₃(01-12) at its fivefold site, one Al atom takes 2 of an anionic ligand in exchange for the surface's halide", "what_changes": "the ligand", "here": "acac"}, {"series": "On α-AlF₃(01-12) at its fivefold site, one Al atom takes one acac after another", "what_changes": "their number", "here": 2}], "method": {"slab": "The slab was cut from the crystal, at r²SCAN+rVV10's lattice, as a stoichiometric and nonpolar one whose ending the learned potential PET-MAD chose. Both its sides were relaxed in r²SCAN+rVV10 before its lowest atoms were held. For this record DFT relaxed all but the 56 held atoms of the slab's 192 (Al₄₈F₁₄₄), in a periodic cell of 13.87 by 13.87 Å at 88° (1.92 nm²) that is 30 Å high.", "dft": "Plane-wave PAW DFT in our DFT code, with a cutoff of 570 eV (around which the plane waves fade out), the Γ point alone, Gaussian smearing of 0.02 eV and a dipole correction. Each gas is one molecule in a box, at the same cutoff. Structures were converged on r²SCAN+rVV10's own forces, to 0.03 eV/Å unless a doubt says otherwise, by our optimiser, in which a learned potential only chooses the next point. Each energy is then a single point with a search for lower electronic states, magnetic ones included. The values in HSE06-D3(BJ), rev-vdW-DF2, RPBE and ωB97M-V are such single points on r²SCAN+rVV10's structures, and not those methods' own minima or saddles. RPBE has no dispersion term, so can put a state that dispersion binds, as it does a large adsorbed molecule, far too high.", "search": "Each changed surface was searched with the potential PET-MAD-S 1.6, learned from r²SCAN without spin, with D3(BJ) added, in 144 to 576 relaxations from random starts, short hot dynamics, ligands placed anew and hops of anions. Only forms in which every ligand is whole and bonded to the reacting atom, and no other metal atom has moved by over 1.6 Å, were counted. Those counts include a deeper search, from new starts and with more moves of anions, for the surface with 2 acac on its Al atom and 2 F fewer and the surface without its Al atom and 3 F. The vacancy was also searched without the limit on moves. More starts were then made from these states' forms and their relatives' (with other ligands, or more or fewer, on this slab or a like one), and most were first relaxed and ranked with a second learned potential. Such a start led DFT to the given form of [the surface with 2 acac on its Al atom and 2 F fewer] and [the surface without its Al atom and 3 F, with its other metal atoms free to change sites]. This record's counts and times leave out that ranking, and the starts that weren't kept. Molecules' shapes and spins were searched with the learned potential OrbMol-v2. DFT relaxed the lowest one or few of each, and its own lowest is given. A lower form may exist.", "crystal": "The bulk crystal is AlF₃ in the space group R-3c, relaxed in r²SCAN+rVV10, with a 5×5×5 mesh of k-points."}, "known_errors": ["This sort missed our check against the temperatures at which chlorosilanes and TiCl₄ begin to etch fluoride powders, which tests only an order. Over 17 cases, the energy of an atom's whole removal from one flat face in r²SCAN+rVV10 put 28 of 38 like pairs (74%) in the measured order, where the mark was 75% and chance gives 50%. Those cases rest on seven slabs, and no other ligand or sort of surface was tested.", "A search with twice the effort and another seed led DFT to a form of one of the changed surfaces over 0.1 eV lower in 11 of 46 repeated cases (by up to 1.33 eV). Those repeats were made without any deeper search. On halides, slabs with 1.5 to 2.1 times the atoms changed 12 cases' energies by 0.076 eV on average (2.1% of their mean size), and by at most 0.22. VASP, on the same structures and where it found the same total moments, changed 26 cases' energies by 0.035 eV on average (1.3% of their mean size), and by at most 0.18. A finer k-mesh changed 24 cases' energies by 0.007 eV on average (0.2% of their mean size), and by at most 0.08.", "With two or more ligands on the atom, one search alone can miss a far lower form. ", "Molecules and crystals passed our check of the changes between like cases, against measured or tabulated enthalpies, which include the vibrations that these energies lack. r²SCAN+rVV10's mean errors, with their shares of the enthalpies' mean size, were 0.17 eV (5%) for 19 sublimations of halides, 0.10 eV (9%) for 13 gaseous dimers and adducts, 0.31 eV (33%) for 9 gas reactions that each exchange two to four F for Cl (half of it from InF₃ alone) and 0.33 eV (35%) for 4 reactions that form gaseous acetylacetonates. In the first two groups its values mostly lie above the enthalpies. On r²SCAN+rVV10's structures the four shares were 4, 8, 50 and 52% in HSE06-D3(BJ); 11, 10, 39 and 46% in rev-vdW-DF2; 43, 42, 41 and 53% in RPBE; 4, 5, 35 and 24% in ωB97M-V.", "Energies are electronic ones, extrapolated to no smearing, with no zero-point, thermal or entropy terms and no spin–orbit coupling. They hold for this slab and coverage, and the slab's size wasn't varied for this case.", "These are differences between minima. No barrier was calculated, nor any decomposition of the ligands, and each gas is the one written molecule, though some would condense or form larger ones."], "values": [{"quantity": "energy to take up the last ligand from its acid", "definition": "[the surface with 1 acac on its Al atom and 1 F fewer] + Hacac → [the surface with 2 acac on its Al atom and 2 F fewer] + HF", "eV": {"r²SCAN+rVV10": 0.24, "HSE06-D3(BJ)": 0.41, "rev-vdW-DF2": 0.44, "RPBE": 1.91, "ωB97M-V": 0.08}, "agreement": "The 4 methods with dispersion agree on the sign, and span 0.36 eV, or 150% of r²SCAN+rVV10's value. RPBE, without dispersion, has the same sign as r²SCAN+rVV10."}, {"quantity": "energy for the atom to leave with its ligands", "definition": "[the surface with 2 acac on its Al atom and 2 F fewer] → [the surface without its Al atom and 3 F] + AlF(acac)₂", "eV": {"r²SCAN+rVV10": 5.58, "HSE06-D3(BJ)": 4.92, "rev-vdW-DF2": 4.48, "RPBE": 1.01, "ωB97M-V": 5.52}, "agreement": "The 4 methods with dispersion agree on the sign, and span 1.10 eV, or 20% of r²SCAN+rVV10's value. RPBE, without dispersion, has the same sign as r²SCAN+rVV10."}, {"quantity": "energy for the atom to leave as its plain halide", "definition": "[the starting surface] → [the surface without its Al atom and 3 F] + AlF₃", "eV": {"r²SCAN+rVV10": 5.7, "HSE06-D3(BJ)": 5.23, "rev-vdW-DF2": 4.76, "RPBE": 3.24, "ωB97M-V": 5.46}, "agreement": "The 4 methods with dispersion agree on the sign, and span 0.94 eV, or 16% of r²SCAN+rVV10's value. RPBE, without dispersion, has the same sign as r²SCAN+rVV10."}, {"quantity": "energy of the whole removal from this site", "definition": "[the starting surface] + 2 Hacac → [the surface without its Al atom and 3 F] + AlF(acac)₂ + 2 HF", "eV": {"r²SCAN+rVV10": 4.58, "HSE06-D3(BJ)": 4.13, "rev-vdW-DF2": 3.89, "RPBE": 2.72, "ωB97M-V": 4.28}, "agreement": "The 4 methods with dispersion agree on the sign, and span 0.69 eV, or 15% of r²SCAN+rVV10's value. RPBE, without dispersion, has the same sign as r²SCAN+rVV10."}, {"quantity": "energy of the vacancy's healing", "definition": "[the surface without its Al atom and 3 F] → [the surface without its Al atom and 3 F, with its other metal atoms free to change sites]", "eV": {"r²SCAN+rVV10": -0.71, "HSE06-D3(BJ)": -0.54, "rev-vdW-DF2": -0.72, "RPBE": -0.78, "ωB97M-V": -0.74}, "agreement": "The 4 methods with dispersion agree on the sign, and span 0.20 eV, or 28% of r²SCAN+rVV10's value. RPBE, without dispersion, has the same sign as r²SCAN+rVV10."}, {"quantity": "energy of the whole removal from the bulk crystal", "definition": "[one Al atom's share of the bulk crystal] + 2 Hacac → AlF(acac)₂ + 2 HF", "eV": {"r²SCAN+rVV10": 2.32, "HSE06-D3(BJ)": 2.04, "rev-vdW-DF2": 1.96, "RPBE": 1.3, "ωB97M-V": 2.07}, "agreement": "The 4 methods with dispersion agree on the sign, and span 0.36 eV, or 16% of r²SCAN+rVV10's value. RPBE, without dispersion, has the same sign as r²SCAN+rVV10."}, {"quantity": "energy to take up the last ligand from another reagent", "definition": "[the surface with 1 acac on its Al atom and 1 F fewer] + Sn(acac)₂ → [the surface with 2 acac on its Al atom and 2 F fewer] + SnF(acac)", "eV": {"r²SCAN+rVV10": 0.01, "HSE06-D3(BJ)": 0.18, "rev-vdW-DF2": 0.18, "RPBE": 1.35, "ωB97M-V": -0.07}, "agreement": "The 4 methods with dispersion disagree on the sign, and span 0.25 eV."}, {"quantity": "energy of the whole removal from this site by that reagent", "definition": "[the starting surface] + 2 Sn(acac)₂ → [the surface without its Al atom and 3 F] + AlF(acac)₂ + 2 SnF(acac)", "eV": {"r²SCAN+rVV10": 4.13, "HSE06-D3(BJ)": 3.67, "rev-vdW-DF2": 3.37, "RPBE": 1.59, "ωB97M-V": 3.99}, "agreement": "The 4 methods with dispersion agree on the sign, and span 0.76 eV, or 18% of r²SCAN+rVV10's value. RPBE, without dispersion, has the same sign as r²SCAN+rVV10."}], "notes": ["In the search for the surface with 2 acac on its Al atom and 2 F fewer, the learned potential met a form 1.39 eV below the given one, in which a ligand was no longer bonded to the reacting atom, and which DFT didn't calculate. That form was passed over, so the state may be metastable.", "The energies of leaving and removal are to the vacancy at the atom's own site. Adding the energy of healing gives them once its neighbours have moved."], "states": {"about": "All of these are r²SCAN+rVV10's, unless a key names another method. An atom's number is its place in the cell, and a bonded neighbour is any atom within about 1.3 times the sum of the covalent radii. A slab's gap and edges are those of the whole thin slab at its k-points, surface states and underside included, so they aren't the material's own. Where a molecule has no bound empty level, its LUMO is a state of its box. The dipole is the whole cell's, and is positive where its positive end is on top. Numbers differ from state to state. Positions are those of the reacting atom, its ligands and their bonded neighbours, or of the atoms around a vacancy, with the vacuum along +z.", "each": [{"state": "the starting surface", "formula": "Al₄₈F₁₄₄", "bonded_neighbours_Å": {"Al16": "F102 1.73, F103 1.75, F101 1.76, F100 1.76, F104 1.76"}, "bonds_that_tie_it_to_the_surface_Å": {"Al16": [1.73, 1.75, 1.76, 1.76, 1.76]}, "bader_charges_e": {"Al16": 2.66}, "gap_eV": {"r²SCAN+rVV10": 6.76, "HSE06-D3(BJ)": 8.2}, "band_edges_from_the_vacuum_eV": {"r²SCAN+rVV10": {"highest_filled": -10.18, "lowest_empty": -3.42}, "HSE06-D3(BJ)": {"highest_filled": -11.37, "lowest_empty": -3.17}}, "dipole_e_Å": 0.0, "positions_Å": "Al16 10.92 3.88 14.53; F100 12.66 4.09 14.42; F101 10.80 5.52 15.13; F102 10.51 4.20 12.88; F103 9.29 3.56 15.10; F104 11.20 2.14 14.41"}, {"state": "the surface with 1 acac on its Al atom and 1 F fewer", "formula": "Al₄₈C₅H₇O₂F₁₄₃", "other_starts_relaxed_by_dft_lie_higher_by_eV": [0.01, 0.39], "bonded_neighbours_Å": {"Al16": "O192 1.78, F102 1.79, F100 1.80, F99 1.81, F103 1.83, F101 1.85"}, "bonds_that_tie_it_to_the_surface_Å": {"Al16": [1.79, 1.8, 1.81, 1.83, 1.85]}, "ligands'_bonds_to_metal_atoms_Å": ["acac: O192–Al16 1.78, O198–Al18 1.76"], "rise_from_its_starting_place_Å": 0.23, "bader_charges_e": {"Al16": 2.66, "O192": -1.38, "O198": -1.39, "sum over the ligands": -0.81}, "gap_eV": {"r²SCAN+rVV10": 3.83, "HSE06-D3(BJ)": 4.68}, "dipole_e_Å": 1.16}, {"state": "the surface with 2 acac on its Al atom and 2 F fewer", "formula": "Al₄₈C₁₀H₁₄O₄F₁₄₂", "other_starts_relaxed_by_dft_lie_higher_by_eV": [0.08, 0.08, 0.18], "bonded_neighbours_Å": {"Al16": "F102 1.78, F100 1.82, F103 1.84, F101 1.85, O191 1.81, O205 2.03"}, "bonds_that_tie_it_to_the_surface_Å": {"Al16": [1.78, 1.82, 1.84, 1.85]}, "ligands'_bonds_to_metal_atoms_Å": ["acac: O191–Al16 1.81, O197–Al45 1.78", "acac: O205–Al15 1.92, O205–Al16 2.03, O211–Al31 1.79"], "rise_from_its_starting_place_Å": 0.32, "bader_charges_e": {"Al16": 2.65, "O191": -1.37, "O197": -1.39, "O205": -1.41, "O211": -1.36, "sum over the ligands": -1.66}, "gap_eV": {"r²SCAN+rVV10": 3.56, "HSE06-D3(BJ)": 4.41}, "band_edges_from_the_vacuum_eV": {"r²SCAN+rVV10": {"highest_filled": -6.67, "lowest_empty": -3.1}, "HSE06-D3(BJ)": {"highest_filled": -7.15, "lowest_empty": -2.74}}, "dipole_e_Å": 2.06, "positions_Å": "Al15 11.07 7.47 14.81; Al16 11.00 3.87 14.85; Al31 7.66 7.29 14.67; Al45 14.43 3.84 14.88; F100 12.74 4.23 14.42; F101 10.62 4.21 13.08; F102 9.27 3.55 15.11; F103 11.23 2.11 14.35; O191 11.56 3.39 16.51; C192 11.74 2.88 17.65; C193 10.55 2.54 18.49; C194 13.03 2.68 18.18; C195 14.21 3.20 17.67; C196 15.52 2.91 18.33; O197 14.27 3.98 16.64; H198 10.62 1.51 18.83; H199 10.56 3.18 19.38; H200 9.63 2.69 17.94; H201 13.09 2.14 19.11; H202 15.40 2.37 19.27; H203 16.13 2.30 17.66; H204 16.06 3.84 18.50; O205 10.75 5.74 15.59; C206 10.77 5.83 16.96; C207 12.10 5.96 17.61; C208 9.66 5.86 17.74; C209 8.36 6.33 17.42; C210 7.30 6.28 18.47; O211 8.13 6.93 16.36; H212 12.07 5.56 18.63; H213 12.31 7.03 17.69; H214 12.90 5.49 17.05; H215 9.84 5.73 18.80; H216 7.32 5.34 19.00; H217 6.32 6.45 18.01; H218 7.49 7.09 19.18"}, {"state": "Hacac", "formula": "C₅H₈O₂", "bonded_neighbours_Å": {"H1": "O8 1.03"}, "bader_charges_e": {"H1": 0.65, "O8": -1.2}}, {"state": "HF", "formula": "HF", "bonded_neighbours_Å": {"H1": "F2 0.92"}, "bader_charges_e": {"H1": 0.72, "F2": -0.72}}, {"state": "the surface without its Al atom and 3 F", "formula": "Al₄₇F₁₄₁", "other_starts_relaxed_by_dft_lie_higher_by_eV": [0.11, 0.18, 0.31], "bonded_neighbours_Å": {"F100": "Al14 1.70", "F101": "Al17 1.64", "Al35": "F176 1.64, F146 1.74, F91 1.78, F103 1.85, F141 1.87", "Al15": "F174 1.64, F98 1.77, F97 1.80, F99 1.82, F137 1.84", "Al17": "F101 1.64, F60 1.76, F114 1.81, F64 1.83, F102 1.83", "Al44": "F179 1.64, F171 1.72, F166 1.77, F167 1.85, F172 1.88", "F99": "Al43 1.78, Al15 1.82", "Al43": "F170 1.73, F168 1.75, F172 1.76, F169 1.77, F99 1.78"}, "gap_eV": {"r²SCAN+rVV10": 6.02, "HSE06-D3(BJ)": 7.42}, "dipole_e_Å": 0.46, "positions_Å": "Al15 11.12 7.30 14.75; Al17 10.87 0.34 14.80; Al35 7.53 3.87 14.70; Al43 14.56 7.33 14.50; Al44 14.53 3.80 14.86; F99 12.89 7.02 15.03; F100 10.51 4.28 12.85; F101 11.01 1.89 15.33"}, {"state": "AlF(acac)₂", "formula": "AlC₁₀H₁₄O₄F", "bonded_neighbours_Å": {"Al1": "F2 1.67, O23 1.83, O9 1.83, O17 1.88, O3 1.88"}, "bader_charges_e": {"Al1": 2.61, "F2": -0.88, "O3": -1.32, "O9": -1.35, "O17": -1.32, "O23": -1.35}, "homo_lumo_gap_eV": {"r²SCAN+rVV10": 3.81, "HSE06-D3(BJ)": 4.65}, "positions_Å": "Al1 11.21 10.45 8.78; F2 11.74 11.14 7.36; O3 9.68 9.68 7.99; C4 8.47 10.03 8.08; C5 7.51 9.33 7.17; C6 8.01 11.00 8.98; C7 8.88 11.64 9.86; C8 8.38 12.64 10.85; O9 10.15 11.43 9.89; H10 7.80 9.52 6.14; H11 7.59 8.25 7.33; H12 6.48 9.64 7.32; H13 6.96 11.24 9.02; H14 7.30 12.78 10.79; H15 8.65 12.31 11.86; H16 8.88 13.59 10.69; O17 12.66 11.11 9.79; C18 13.66 10.50 10.25; C19 14.74 11.35 10.85; C20 13.79 9.10 10.23; C21 12.79 8.29 9.71; C22 12.91 6.80 9.73; O23 11.71 8.74 9.18; H24 15.56 10.76 11.25; H25 14.31 11.97 11.64; H26 15.12 12.03 10.08; H27 14.67 8.64 10.65; H28 12.85 6.42 8.71; H29 12.06 6.38 10.28; H30 13.84 6.47 10.19"}, {"state": "AlF₃", "formula": "AlF₃", "bonded_neighbours_Å": {"Al1": "F4 1.63, F3 1.63, F2 1.63"}, "bader_charges_e": {"Al1": 2.6, "F4": -0.87}}, {"state": "the surface without its Al atom and 3 F, with its other metal atoms free to change sites", "formula": "Al₄₇F₁₄₁", "other_starts_relaxed_by_dft_lie_higher_by_eV": [0.34, 0.46, 0.76, 0.89], "bonded_neighbours_Å": {"Al44": "F101 1.77, F100 1.78, F99 1.81, F91 1.90, F102 1.93, F142 1.97", "F102": "Al17 1.89, Al44 1.93", "F99": "Al44 1.81, Al15 1.90", "F100": "Al44 1.78, Al14 1.80", "F101": "Al44 1.77, Al35 1.84", "Al35": "F177 1.63, F175 1.81, F104 1.82, F178 1.83, F101 1.84", "Al16": "F136 1.76, F149 1.78, F105 1.80, F178 1.82, F104 1.82, F103 1.83", "Al33": "F171 1.63, F148 1.77, F147 1.80, F172 1.81, F166 1.89"}, "gap_eV": {"r²SCAN+rVV10": 6.68, "HSE06-D3(BJ)": 8.1}, "dipole_e_Å": 0.27}, {"state": "Sn(acac)₂", "formula": "SnC₁₀H₁₄O₄", "bonded_neighbours_Å": {"Sn1": "O8 2.15, O22 2.15, O2 2.26, O16 2.26"}, "bader_charges_e": {"Sn1": 1.45, "O22": -1.25}}, {"state": "SnF(acac)", "formula": "SnC₅H₇O₂F", "bonded_neighbours_Å": {"Sn1": "F2 1.96, O9 2.13, O3 2.13"}, "bader_charges_e": {"Sn1": 1.44, "F2": -0.76, "O9": -1.25}}]}, "run_times": ["r²SCAN+rVV10 relaxation in our DFT code, with the learned potential PET-MAD choosing the steps, 17 runs (188 to 218 atoms): 57 to 312 s each on 16 vCPUs (AMD EPYC, AMD EPYC 9755, Intel Xeon, Intel Xeon 6975P-C).", "r²SCAN+rVV10 single point in our DFT code, with a search for lower electronic states, 17 runs (188 to 218 atoms): 75 to 768 s each on 16 vCPUs (AMD EPYC, AMD EPYC 9755, Intel Xeon, Intel Xeon 6975P-C).", "search for low forms with the learned potential PET-MAD and D3(BJ), 5 runs (188 to 218 atoms): 2,586 to 8,163 s each on 16 vCPUs (AMD EPYC).", "search for low forms with the learned potential PET-MAD and D3(BJ), 3 runs (188 to 192 atoms): 2,976 to 3,801 s each on 32 vCPUs (AMD EPYC).", "rev-vdW-DF2 single point in our DFT code, with a search for lower electronic states, 5 runs (188 to 218 atoms): 57 to 187 s each on 16 vCPUs (AMD EPYC, AMD EPYC 9755).", "RPBE single point in our DFT code, with a search for lower electronic states, 5 runs (188 to 218 atoms): 40 to 170 s each on 16 vCPUs (AMD EPYC, AMD EPYC 9755).", "HSE06-D3(BJ) single point in our DFT code, with a search for lower electronic states, 3 runs (188 to 205 atoms): 16 to 24 s each on one H200.", "ωB97M-V single point in our DFT code, with a search for lower electronic states, 3 runs (188 to 205 atoms): 45 to 52 s each on one H200.", "HSE06-D3(BJ) single point in our DFT code, with a search for lower electronic states, 2 runs (188 to 218 atoms): 22 to 29 s each on one H100.", "ωB97M-V single point in our DFT code, with a search for lower electronic states, 2 runs (188 to 218 atoms): 46 to 60 s each on one H100.", "search for a molecule's low forms with the learned potential OrbMol-v2, 6 runs (2 to 30 atoms): 16 to 932 s each on 8 vCPUs (AMD EPYC).", "r²SCAN+rVV10 relaxation of a molecule in our DFT code, with the learned potential OrbMol-v2 choosing the steps, 6 runs (2 to 30 atoms): 12 to 823 s each on 16 vCPUs (AMD EPYC).", "r²SCAN+rVV10 single point of a molecule in our DFT code, with a search for lower electronic states, 4 runs (2 to 16 atoms): 29 to 53 s each on 8 vCPUs (AMD EPYC).", "rev-vdW-DF2 single point of a molecule in our DFT code, with a search for lower electronic states, 4 runs (2 to 16 atoms): 18 to 34 s each on 8 vCPUs (AMD EPYC).", "RPBE single point of a molecule in our DFT code, with a search for lower electronic states, 4 runs (2 to 16 atoms): 9 to 20 s each on 8 vCPUs (AMD EPYC).", "HSE06-D3(BJ) single point of a molecule in our DFT code, with a search for lower electronic states, 4 runs (15 to 30 atoms): 13 to 19 s each on one H200.", "ωB97M-V single point of a molecule in our DFT code, with a search for lower electronic states, 4 runs (15 to 30 atoms): 21 to 32 s each on one H200.", "HSE06-D3(BJ) single point of a molecule in our DFT code, with a search for lower electronic states, 2 runs (2 to 4 atoms): 19 to 20 s each on 8 vCPUs (AMD EPYC).", "ωB97M-V single point of a molecule in our DFT code, with a search for lower electronic states, 2 runs (2 to 4 atoms): 63 to 66 s each on 8 vCPUs (AMD EPYC).", "r²SCAN+rVV10 single point of a molecule in our DFT code, with a search for lower electronic states, 2 runs (29 to 30 atoms): 47 to 77 s each on 16 vCPUs (AMD EPYC).", "rev-vdW-DF2 single point of a molecule in our DFT code, with a search for lower electronic states, 2 runs (29 to 30 atoms): 32 to 62 s each on 16 vCPUs (AMD EPYC).", "RPBE single point of a molecule in our DFT code, with a search for lower electronic states, 2 runs (29 to 30 atoms): 17 to 27 s each on 16 vCPUs (AMD EPYC).", "r²SCAN+rVV10 single point of the bulk crystal in our DFT code, with a search for lower electronic states (8 atoms): 4 s on 16 vCPUs (AMD EPYC).", "rev-vdW-DF2 single point of the bulk crystal in our DFT code, with a search for lower electronic states (8 atoms): 4 s on 16 vCPUs (AMD EPYC).", "RPBE single point of the bulk crystal in our DFT code, with a search for lower electronic states (8 atoms): 3 s on 16 vCPUs (AMD EPYC).", "HSE06-D3(BJ) single point of the bulk crystal in our DFT code, with a search for lower electronic states (8 atoms): 42 s on 16 vCPUs (AMD EPYC).", "ωB97M-V single point of the bulk crystal in our DFT code, with a search for lower electronic states (8 atoms): 23 s on one H200."]}